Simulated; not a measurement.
{"formula": "NaF", "space_group": "Fm-3m", "property": "the optical frequencies, with the atoms that move in each", "method": {"name": "lattice dynamics at Γ, starting from the crystal as relaxed in vdW-DF3-opt2", "program": "VASP 6.6.1", "run_in": "vdW-DF3-opt2", "as_run": ["VASP calculated the vibrations at Γ from displacements in vdW-DF3-opt2, for the relaxed crystal."], "in_general": "The harmonic frequencies at the zone centre of the primitive cell are calculated in the ground state's own method and magnetic order, for a metal or an insulator. They leave out the longitudinal shift, anharmonicity and the rest of the zone, so they can't show that a crystal is stable. Against 15 or more crystals' measurements, r²SCAN's and HSE06's highest frequency was typically 2 or 3% off, more if soft. Our DFT code gives the force constants, or VASP the forces on displaced atoms, from which our own scripts take them. The scripts impose the crystal's symmetry and the acoustic sum rule, and find the modes."}, "notes": ["VASP calculated the vibrations at Γ from displacements in vdW-DF3-opt2, for the relaxed crystal."], "values": {"lowest_optical_vibration_at_Γ_in_cm⁻¹": 252, "highest_vibration_at_Γ_without_the_longitudinal_shift_in_cm⁻¹": 252}, "structure": {"cell": {"a": 4.628}, "sites": [["Na", "4a", 0, 0, 0], ["F", "4b", 0.5, 0.5, 0.5]], "relaxed_in": "vdW-DF3-opt2", "starting_structure": "a measured one from the Crystallography Open Database"}, "notes_on_the_results": {"notes": ["Optical vibrations at Γ in cm⁻¹: 252 (×3). Its kinetic energy is 55% F and 45% Na. In a polar crystal these are the transverse frequencies.", "Each element's frequency in cm⁻¹, if one of its atoms moved in every primitive cell, all in step, with the other atoms held, as a root mean square over sites and directions: Na 169 and F 186. That leaves out the forces between an atom and its own copies, the nearest 3.3 Å away, so an atom that moved alone could be far faster. The root mean square of all the frequencies at Γ, with the three acoustic ones as zero, is 178 cm⁻¹."]}, "run_times": {"this_calculation": ["VASP, vdW-DF3-opt2 forces in one displaced cell for Γ phonons, 2 runs (2 atoms, 7×7×7 k-mesh): 14 s each on 16 vCPUs (AMD EPYC)."]}}